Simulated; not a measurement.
{"formula": "SrPb2Br6·5H2O", "space_group": "C2/c", "property": "elastic stiffness", "method": {"name": "r²SCAN, from the stresses under strains of about 1% with the atoms relaxed, at 0 K", "program": "dft", "known_error": "In our tests of r²SCAN on semiconductors and insulators without moments, the bulk modulus was typically 6% from the measured one (167 crystals), and the shear modulus 4%, mostly too high (57)."}, "notes": ["The constants are the independent ones, in Voigt's notation, with x along a and y in the plane of a and b.", "The first three moduli are a polycrystal's, as Hill's means of Reuss's and Voigt's bounds, and they give the sound speeds and the Debye temperature. The hydrostatic bulk modulus is a single crystal's, in the limit of zero pressure. The minimum conductivity is Cahill's estimate of what vibrations alone would carry in the same solid fully disordered, at high temperature, and isn't the crystal's.", "An elastically stable crystal can still have unstable vibrations.", "The values leave out spin–orbit coupling.", "The remaining notes are on the crystal's structure and ground state.", "The gap in r²SCAN is typically 20 to 30% too narrow, by our tests.", "With spin–orbit coupling a gap in r²SCAN is usually too narrow, so it needn't be nearer the real one than the gap without."], "structure": {"cell": {"a": 15.309, "b": 12.35, "c": 9.315, "beta": 114.67}, "sites": [["Sr", "4e", 0, 0.0128, 0.25], ["Pb", "8f", 0.1425, 0.4127, 0.9718], ["O", "4e", 0, 0.2169, 0.25], ["O", "8f", 0.0705, 0.0891, 0.5597], ["O", "8f", 0.1743, 0.076, 0.3112], ["H", "8f", 0.0548, 0.2644, 0.2731], ["H", "8f", 0.0524, 0.1652, 0.5491], ["H", "8f", 0.1405, 0.0915, 0.6128], ["H", "8f", 0.1796, 0.1123, 0.2222], ["H", "8f", 0.2095, 0.1215, 0.402], ["Br", "8f", 0.0668, 0.3712, 0.6077], ["Br", "8f", 0.1469, 0.1657, 0.9664], ["Br", "8f", 0.1935, 0.3688, 0.3166]], "relaxed_in": "r²SCAN", "starting_structure": "a calculated one from the Materials Project"}, "values": {"bulk_modulus_GPa": 22.1, "shear_modulus_GPa": 9.8, "young_modulus_GPa": 25.7, "poisson_ratio": 0.31, "elastically_stable": true, "elastic_constants_GPa": {"C11": 34.7, "C12": 13.2, "C13": 12.5, "C22": 35.2, "C23": 16.0, "C33": 47.8, "C44": 7.2, "C55": 9.3, "C66": 9.3, "C15": 0.2, "C25": 1.1, "C35": -2.9, "C46": -0.7}, "density_g_per_cm3": 4.45, "hydrostatic_bulk_modulus_GPa": 21.8, "bulk_modulus_bounds_GPa": [21.8, 22.3], "shear_modulus_bounds_GPa": [9.5, 10.2], "universal_anisotropy_index": 0.43, "bulk_over_shear_modulus": 2.24, "young_moduli_along_x_y_z_GPa": [28.7, 26.9, 37.9], "linear_compressibilities_along_x_y_z_per_TPa": [18.7, 16.6, 10.5], "longitudinal_sound_speed_km_per_s": 2.81, "transverse_sound_speed_km_per_s": 1.49, "mean_sound_speed_km_per_s": 1.66, "debye_temperature_K": 194, "minimum_lattice_thermal_conductivity_W_per_m_K": 0.49}, "ground_state": {"method": "r²SCAN", "program": "dft", "energy_above_hull_meV_per_atom": 0, "magnetic_order": "none"}, "run_times": {"this_property": ["r²SCAN relaxation in a fixed cell for the elastic constants, 9 runs (48 atoms, 24 k-points): from 18 s (2 steps) to 2.8 min (7 steps) on 16 vCPUs (Intel Xeon), summing to 11 min."]}}